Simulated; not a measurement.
{"formula": "Na2MnIr2S6", "space_group": "C2/m", "property": "orbital make-up of the electronic states", "method": {"name": "r²SCAN, with Löwdin's projections of the states", "program": "our DFT code", "known_error": "In our tests on 61 crystals, our DFT code and VASP agreed within 0.05 eV on a centre and 1 point on a share nine times in ten, but another choice of orbitals often changes a share by 10 to 60% of itself, and typically moves a centre by 0.1 eV, or by 0.3 for an early metal's d and 0.7 for a metal's p."}, "notes": ["Our DFT code projects the states on free atoms' orbitals, made orthogonal by Löwdin's method, and our own script averages over energy, so counts and shares are approximate.", "A shell's centre is the mean energy of the middle 80% of its filled states, over all its element's atoms, and its marks are the means around their 10% and 90% points. Its count includes its share of the bonds, so a formally empty shell has one too.", "Energies are from the valence-band top, and states are counted down to −12 eV, or −17 for S 3p. A shell may have gaps between its marks, so its centre is a mean and needn't be a level. Weight in a distant band can pull a mark far out, and the centre too.", "The shares of the highest filled and the lowest empty state are means over any states that are degenerate with them. Those within 0.3 eV can differ, since a flatter band nearby can outweigh that state.", "The rest of the states lies in shells that aren't named, such as most elements' outer s, or in no orbital, as between the atoms. Most metals' empty p shells aren't projected on, so their neighbours' counts and shares take in part of that weight.", "These states are calculated without spin–orbit coupling, which would split Ir 5d.", "The remaining notes are on the crystal's structure and ground state.", "With spin–orbit coupling a gap in r²SCAN is usually too narrow, so it needn't be nearer the real one than the gap without.", "r²SCAN can choose the wrong magnetic order, or give one to a crystal that really has none."], "caution": "The crystal's structure or ground state is in some doubt; see the notes after the results.", "structure": {"cell": {"a": 6.137, "b": 10.663, "c": 6.793, "beta": 107.66}, "sites": [["Na", "4g", 0, 0.1658, 0], ["Mn", "2c", 0, 0, 0.5], ["Ir", "4h", 0, 0.3326, 0.5], ["S", "4i", 0.2687, 0, 0.3108], ["S", "8j", 0.2304, 0.1671, 0.6896]], "relaxed_in": "r²SCAN", "starting_structure": "a calculated one from the Alexandria database"}, "values": {"filled_shells": {"Mn 3d": {"electrons_per_atom": 5.2, "centre_eV": -3.58, "lower_mark_eV": -5.2, "upper_mark_eV": -1.8}, "Ir 5d": {"electrons_per_atom": 7.5, "centre_eV": -2.59, "lower_mark_eV": -5.5, "upper_mark_eV": -0.4}, "S 3p": {"electrons_per_atom": 4.6, "centre_eV": -3.57, "lower_mark_eV": -5.8, "upper_mark_eV": -0.9}}, "shares_within_0.3_eV_of_the_valence_band_top_percent": {"Ir 5d": 54, "S 3p": 41, "Mn 3d": 2, "the rest": 3}, "shares_within_0.3_eV_of_the_conduction_band_bottom_percent": {"S 3p": 53, "Mn 3d": 29, "Ir 5d": 11, "the rest": 8}, "shares_of_the_highest_filled_state_percent": {"S 3p": 55, "Ir 5d": 43, "the rest": 2}, "shares_of_the_lowest_empty_state_percent": {"S 3p": 52, "Mn 3d": 30, "Ir 5d": 9, "the rest": 9}}, "ground_state": {"method": "r²SCAN", "program": "our DFT code", "energy_above_hull_meV_per_atom": 33, "magnetic_order": "antiferromagnetic"}, "notes_on_the_results": {"notes": ["The remaining notes are on the crystal's structure and ground state.", "Without a U, the gap in r²SCAN of a compound with moments on an open d shell can be several times too narrow."]}, "run_times": {"this_property": ["Our DFT code, r²SCAN single point with density of states (22 atoms, 80 k-points, 441-point k-mesh for the density of states, spin-polarised): 3.2 min on 16 vCPUs (Intel Xeon)."]}}